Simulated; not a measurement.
{"material": "Ag(111) on NiSi(011) (MnP structure)", "family": "metal films on silicides and a germanide", "design": {"metal": "Ag(111)", "substrate": "NiSi(011)"}, "interface": "Ag(111) on NiSi(011) (MnP structure)", "metal_structure": "fcc", "model": "A clean film on a clean face, at 0 K. It is strained to a common cell with at least six of its atoms to a layer, and never to a smaller one or a multiple of that, even where the two lattices match, so it usually meets the face at many different sites. The work of adhesion is the work to part them, or twice the metal's surface energy if that is less. The contact angle follows from it by the Young–Dupré equation.", "method": "r²SCAN+rVV10 with PAW at 450 eV, in the DFT code. The learned potential PET-MAD searched for the face's reconstruction and the film's placing, and DFT relaxed the lowest that it found, with the ceramic's lower half held and the film's outer layers rigid. There is no dipole correction. Each material's crystal and surface energy, and an insulator's band edges, were calculated once beforehand, and aren't among this design's timed runs.", "check_against_measurements": {"summary": "No measurement of wetting was found for these crystals, so the values are unchecked. On insulating oxides and halides, the same method's changes were 0.73 J/m² off, against 0.84 for predicting none.", "properties": {}}, "work_of_adhesion_J_per_m2": 2.21, "work_to_part_J_per_m2": 2.21, "work_to_part_before_sides_relax_J_per_m2": 2.3, "work_to_part_by_PET_MAD_J_per_m2": 1.76, "given_back_as_sides_relax_J_per_m2": {"film": 0.07, "ceramic": 0.02}, "contact_angle_degrees": 39, "metal_surface_energy_J_per_m2": 1.24, "ceramic_surface_energy_mean_of_both_faces_J_per_m2": 1.97, "first_layer_above_highest_ceramic_atom_angstrom": 1.95, "first_layer_to_nearest_ceramic_atom": {"Ag–Si": {"least_angstrom": 2.43, "mean_angstrom": 2.58, "film_atoms": 14, "film_atoms_near_the_least": 14, "near_means_within_angstrom": 0.35}, "Ag–Ni": {"least_angstrom": 2.79, "mean_angstrom": 3.0, "film_atoms": 14, "film_atoms_near_the_least": 11, "near_means_within_angstrom": 0.35}}, "in_the_top_angstrom_of_a_cell_of_the_bare_face": "2 Si and 4 Ni", "area_angstrom2": 99.2, "film_principal_strains": [0.0231, -0.0371], "angle_as_laid_between_film_shortest_in_plane_bond_and_face_shortest_repeat_degrees": 28.5, "k_mesh": [5, 2, 1], "crystals": ["NiSi is indexed in Pnma, with a = 5.106 Å, b = 3.337 Å, c = 5.549 Å, as DFT relaxed it. It started from the Crystallography Open Database's entry 2300558, which PET-MAD relaxed first."], "structure_relaxed_by_PET_MAD": {"cell_angstrom": [[5.106, 0.0, 0.0], [0.0, 19.424, 0.0], [0.0, 0.0, 27.525]], "elements": ["Si", "Si", "Si", "Si", "Si", "Si", "Ni", "Ni", "Ni", "Ni", "Ni", "Ni", "Ni", "Ni", "Ni", "Ni", "Ni", "Ni", "Si", "Si", "Si", "Si", "Si", "Si", "Si", "Si", "Si", "Si", "Si", "Si", "Ni", "Ni", "Ni", "Ni", "Ni", "Ni", "Ni", "Ni", "Ni", "Ni", "Ni", "Ni", "Si", "Si", "Si", "Si", "Si", "Si", "Si", "Si", "Si", "Si", "Si", "Si", "Ni", "Ni", "Ni", "Ni", "Ni", "Ni", "Ni", "Ni", "Ni", "Ni", "Ni", "Ni", "Si", "Si", "Si", "Si", "Si", "Si", "Ag", "Ag", "Ag", "Ag", "Ag", "Ag", "Ag", "Ag", "Ag", "Ag", "Ag", "Ag", "Ag", "Ag", "Ag", "Ag", "Ag", "Ag", "Ag", "Ag", "Ag", "Ag", "Ag", "Ag", "Ag", "Ag", "Ag", "Ag", "Ag", "Ag", "Ag", "Ag", "Ag", "Ag", "Ag", "Ag", "Ag", "Ag", "Ag", "Ag", "Ag", "Ag", "Ag", "Ag", "Ag", "Ag", "Ag", "Ag", "Ag", "Ag", "Ag", "Ag", "Ag", "Ag", "Ag", "Ag"], "positions_angstrom": [[3.425, 2.811, 5.5], [3.425, 9.286, 5.5], [3.425, 15.76, 5.5], [4.239, 6.049, 5.501], [4.239, 12.524, 5.501], [4.239, 18.999, 5.501], [0.003, 1.52, 6.281], [0.003, 7.994, 6.281], [0.003, 14.469, 6.281], [2.553, 4.756, 6.278], [2.553, 11.231, 6.278], [2.553, 17.706, 6.278], [5.042, 4.122, 6.485], [5.042, 10.596, 6.485], [5.042, 17.071, 6.485], [2.62, 0.884, 6.486], [2.62, 7.359, 6.486], [2.62, 13.834, 6.486], [0.93, 6.051, 7.211], [0.93, 12.526, 7.211], [0.93, 19.001, 7.211], [1.627, 2.815, 7.211], [1.627, 9.289, 7.211], [1.627, 15.764, 7.211], [3.5, 4.282, 8.248], [3.5, 10.757, 8.248], [3.5, 17.232, 8.248], [4.16, 1.044, 8.248], [4.16, 7.519, 8.248], [4.16, 13.994, 8.248], [0.041, 2.973, 8.989], [0.041, 9.448, 8.989], [0.041, 15.923, 8.989], [2.513, 6.211, 8.989], [2.513, 12.686, 8.989], [2.513, 19.161, 8.989], [5.066, 5.662, 9.336], [5.071, 12.119, 9.338], [5.07, 18.608, 9.32], [2.589, 2.406, 9.332], [2.59, 8.896, 9.316], [2.595, 15.374, 9.331], [0.959, 1.084, 10.146], [0.947, 7.583, 10.069], [0.947, 14.042, 10.081], [1.607, 4.329, 10.08], [1.596, 10.796, 10.145], [1.606, 17.294, 10.069], [4.176, 2.601, 11.124], [4.158, 9.129, 11.108], [4.223, 15.566, 11.1], [3.434, 5.853, 11.103], [3.481, 12.314, 11.126], [3.499, 18.844, 11.109], [0.039, 4.561, 11.811], [0.05, 11.039, 11.938], [0.073, 17.517, 11.836], [2.501, 1.328, 11.943], [2.478, 7.804, 11.838], [2.514, 14.275, 11.811], [2.566, 3.934, 12.08], [2.556, 10.4, 12.168], [2.609, 16.863, 12.015], [5.102, 0.688, 12.169], [5.051, 7.149, 12.017], [5.092, 13.648, 12.082], [0.854, 2.692, 12.876], [0.83, 9.068, 12.853], [0.939, 15.609, 12.838], [1.613, 5.894, 12.845], [1.696, 12.405, 12.875], [1.72, 18.779, 12.854], [5.063, 1.716, 14.973], [2.52, 0.41, 14.96], [5.179, 4.531, 14.711], [2.633, 3.167, 14.768], [5.253, 7.319, 14.811], [2.733, 5.931, 15.024], [5.142, 10.132, 14.957], [2.748, 8.684, 14.577], [5.033, 12.884, 14.778], [2.603, 11.434, 14.976], [4.931, 15.638, 15.012], [2.484, 14.242, 14.706], [4.914, 18.391, 14.591], [2.401, 17.03, 14.808], [1.645, 1.776, 17.304], [4.173, 0.37, 17.286], [1.65, 4.531, 17.273], [4.183, 3.169, 17.248], [1.671, 7.323, 17.279], [4.271, 5.923, 17.296], [1.665, 10.069, 17.3], [4.184, 8.68, 17.222], [1.6, 12.863, 17.252], [4.206, 11.467, 17.303], [1.612, 15.628, 17.262], [4.126, 14.229, 17.28], [1.561, 18.404, 17.249], [4.121, 17.045, 17.264], [3.265, 1.757, 19.672], [0.711, 0.37, 19.672], [3.265, 4.532, 19.672], [0.711, 3.145, 19.672], [3.265, 7.307, 19.672], [0.711, 5.92, 19.672], [3.265, 10.082, 19.672], [0.711, 8.694, 19.672], [3.265, 12.857, 19.672], [0.711, 11.469, 19.672], [3.265, 15.632, 19.672], [0.711, 14.244, 19.672], [3.265, 18.407, 19.672], [0.711, 17.019, 19.672], [4.967, 1.757, 22.025], [2.414, 0.37, 22.025], [4.967, 4.532, 22.025], [2.414, 3.144, 22.025], [4.967, 7.307, 22.025], [2.414, 5.92, 22.025], [4.967, 10.082, 22.025], [2.414, 8.694, 22.025], [4.967, 12.857, 22.025], [2.414, 11.469, 22.025], [4.967, 15.632, 22.025], [2.414, 14.244, 22.025], [4.967, 18.407, 22.025], [2.414, 17.019, 22.025]]}, "structure_relaxed_by_DFT": {"cell_angstrom": [[5.106, 0.0, 0.0], [0.0, 19.424, 0.0], [0.0, 0.0, 27.525]], "elements": ["Si", "Si", "Si", "Si", "Si", "Si", "Ni", "Ni", "Ni", "Ni", "Ni", "Ni", "Ni", "Ni", "Ni", "Ni", "Ni", "Ni", "Si", "Si", "Si", "Si", "Si", "Si", "Si", "Si", "Si", "Si", "Si", "Si", "Ni", "Ni", "Ni", "Ni", "Ni", "Ni", "Ni", "Ni", "Ni", "Ni", "Ni", "Ni", "Si", "Si", "Si", "Si", "Si", "Si", "Si", "Si", "Si", "Si", "Si", "Si", "Ni", "Ni", "Ni", "Ni", "Ni", "Ni", "Ni", "Ni", "Ni", "Ni", "Ni", "Ni", "Si", "Si", "Si", "Si", "Si", "Si", "Ag", "Ag", "Ag", "Ag", "Ag", "Ag", "Ag", "Ag", "Ag", "Ag", "Ag", "Ag", "Ag", "Ag", "Ag", "Ag", "Ag", "Ag", "Ag", "Ag", "Ag", "Ag", "Ag", "Ag", "Ag", "Ag", "Ag", "Ag", "Ag", "Ag", "Ag", "Ag", "Ag", "Ag", "Ag", "Ag", "Ag", "Ag", "Ag", "Ag", "Ag", "Ag", "Ag", "Ag", "Ag", "Ag", "Ag", "Ag", "Ag", "Ag", "Ag", "Ag", "Ag", "Ag", "Ag", "Ag"], "positions_angstrom": [[3.425, 2.811, 5.5], [3.425, 9.286, 5.5], [3.425, 15.76, 5.5], [4.239, 6.049, 5.501], [4.239, 12.524, 5.501], [4.239, 18.999, 5.501], [0.003, 1.52, 6.281], [0.003, 7.994, 6.281], [0.003, 14.469, 6.281], [2.553, 4.756, 6.278], [2.553, 11.231, 6.278], [2.553, 17.706, 6.278], [5.042, 4.122, 6.485], [5.042, 10.596, 6.485], [5.042, 17.071, 6.485], [2.62, 0.884, 6.486], [2.62, 7.359, 6.486], [2.62, 13.834, 6.486], [0.93, 6.051, 7.211], [0.93, 12.526, 7.211], [0.93, 19.001, 7.211], [1.627, 2.815, 7.211], [1.627, 9.289, 7.211], [1.627, 15.764, 7.211], [3.5, 4.282, 8.248], [3.5, 10.757, 8.248], [3.5, 17.232, 8.248], [4.16, 1.044, 8.248], [4.16, 7.519, 8.248], [4.16, 13.994, 8.248], [0.041, 2.973, 8.989], [0.041, 9.448, 8.989], [0.041, 15.923, 8.989], [2.513, 6.211, 8.989], [2.513, 12.686, 8.989], [2.513, 19.161, 8.989], [5.063, 5.646, 9.313], [5.071, 12.109, 9.314], [5.069, 18.598, 9.304], [2.589, 2.396, 9.31], [2.59, 8.887, 9.304], [2.596, 15.358, 9.312], [0.959, 1.08, 10.13], [0.948, 7.57, 10.066], [0.952, 14.033, 10.081], [1.601, 4.32, 10.08], [1.592, 10.79, 10.14], [1.605, 17.282, 10.065], [4.172, 2.605, 11.114], [4.161, 9.118, 11.104], [4.22, 15.561, 11.098], [3.436, 5.848, 11.099], [3.483, 12.315, 11.117], [3.495, 18.829, 11.103], [0.037, 4.558, 11.814], [0.051, 11.029, 11.921], [0.072, 17.508, 11.828], [2.498, 1.318, 11.913], [2.478, 7.795, 11.829], [2.514, 14.269, 11.814], [2.569, 3.936, 12.071], [2.568, 10.404, 12.142], [2.612, 16.868, 12.011], [5.089, 0.692, 12.134], [5.046, 7.154, 12.011], [5.087, 13.648, 12.07], [0.865, 2.684, 12.85], [0.848, 9.066, 12.835], [0.952, 15.604, 12.826], [1.597, 5.892, 12.833], [1.683, 12.397, 12.857], [1.7, 18.782, 12.836], [5.07, 1.701, 14.929], [2.543, 0.401, 14.924], [5.197, 4.519, 14.711], [2.643, 3.156, 14.748], [5.258, 7.314, 14.784], [2.764, 5.921, 14.968], [5.145, 10.135, 14.916], [2.746, 8.687, 14.593], [5.021, 12.886, 14.756], [2.619, 11.433, 14.936], [4.899, 15.634, 14.96], [2.46, 14.238, 14.714], [4.924, 18.385, 14.603], [2.399, 17.025, 14.784], [1.66, 1.781, 17.23], [4.179, 0.374, 17.228], [1.67, 4.532, 17.201], [4.203, 3.175, 17.177], [1.699, 7.32, 17.195], [4.295, 5.926, 17.223], [1.675, 10.06, 17.226], [4.202, 8.68, 17.16], [1.598, 12.86, 17.178], [4.218, 11.466, 17.238], [1.605, 15.631, 17.191], [4.121, 14.228, 17.214], [1.554, 18.41, 17.177], [4.12, 17.048, 17.194], [3.262, 1.761, 19.557], [0.709, 0.374, 19.557], [3.262, 4.536, 19.557], [0.709, 3.148, 19.557], [3.262, 7.311, 19.557], [0.709, 5.923, 19.557], [3.262, 10.086, 19.557], [0.709, 8.698, 19.557], [3.262, 12.861, 19.557], [0.709, 11.473, 19.557], [3.262, 15.636, 19.557], [0.709, 14.248, 19.557], [3.262, 18.41, 19.557], [0.709, 17.023, 19.557], [4.964, 1.761, 21.91], [2.411, 0.373, 21.91], [4.964, 4.536, 21.91], [2.411, 3.148, 21.91], [4.964, 7.311, 21.91], [2.411, 5.923, 21.91], [4.964, 10.086, 21.91], [2.411, 8.698, 21.91], [4.964, 12.861, 21.91], [2.411, 11.473, 21.91], [4.964, 15.636, 21.91], [2.411, 14.248, 21.91], [4.964, 18.41, 21.91], [2.411, 17.023, 21.91]]}, "run_times": ["search of a film's placings with PET-MAD (128 atoms): 75 s on 16 vCPUs (AMD EPYC).", "r²SCAN+rVV10 relaxation of a slab, 5 runs (56 to 128 atoms): 68 to 1,118 s each on 16 vCPUs (AMD EPYC, Intel Xeon)."]}